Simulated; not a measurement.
{"material": "CoSn₂ on c-BN(110)", "family": "contacts to nitride semiconductors", "design": {"semiconductor": "c-BN", "face": "(110)", "contact": "CoSn2"}, "name": "CoSn₂ on c-BN(110)", "semiconductor": "c-BN", "semiconductor_face": "(110)", "contact": "CoSn2", "contact_structure": "relaxed from COD 1524261", "contact_space_group": "I4/mcm", "spin": "none, so any magnetic order is left out", "terminating_element": null, "segregated_element": null, "method": "Periodic cells of alternating semiconductor and contact, each with two interfaces and its own orientation of the contact, which takes the strain. The learned potential PET-MAD chose each cell's endings and arrangement. Our DFT code then relaxed all but the semiconductor's middle in r²SCAN (PAW, 480 eV). A barrier joins r²SCAN's Fermi level to the bulk's HSE06 band edges through the electrostatic potential in that middle, with spin–orbit coupling in the valence edge. It and the interface energy are means of the cell's two interfaces. The interface energy is against the bulk semiconductor and the strained contact, whose strain energy is the learned potential's, at the chemical potentials given, which are in the middle of any range that is left free, and against the pure element for any added atoms. That with no reservoir has each cell at the potentials that favour it least, of those that the two crystals allow. A relaxation has settled once its forces are under 0.12 eV/Å and the next step promises under 0.03 eV, or once they are under 0.35 eV/Å and two steps have gained under 0.03 eV.", "check_against_measurements": {"summary": "This method failed its comparison with measurements on such contacts. Against published electron barriers of 13 contacts on GaN and AlN, it was 1.16 eV off (root mean square), though studies of n-type and p-type layers differ by more than that among themselves. Within one study, the difference between two contacts was 1.00 eV off, which is worse than the 0.42 eV of predicting none. AlGaN₂, BN, most compounds and interface energies are unchecked. That comparison came before the search was made to favour stoichiometric faces, and a rerun of most of its cases was still worse than predicting none. The calculated gaps of GaN and AlN are 3.15 and 5.61 eV, against a measured 3.43 (Liu et al., MRS Proceedings) and 6.02 (Physical Review B 82, 075208, 2010). So these values are this method's, and aren't known to be a real contact's.", "properties": {}}, "notes": ["with one cell, the barrier is that of the arrangement found, and another search could give a different one", "every interface is clean and at 0 K; the search lets the outer 3 to 4 Å of each crystal mix, which for a reactive metal can take up most or all of the contact, as that may be only 11 Å thick", "the search is short and can miss the lowest arrangement, and the barriers have no image lowering or band bending", "the k-mesh is shifted to leave out the zone's centre, so states at a band's very edge aren't sampled; a negative barrier means that the Fermi level lies in the band, and its size is rough", "VASP supplied the band edges' small steps from the k-mesh to the true extrema, and the spin–orbit shift", "in choosing the cells, any more or less N than a stoichiometric face has was priced at whichever end of the semiconductor's range of chemical potentials favours it least"], "electron_barrier_eV": 2.22, "hole_barrier_eV": 3.57, "hse06_band_gap_eV": 5.78, "interface_energy_J_per_m2": 3.43, "interface_energy_with_no_reservoir_J_per_m2": 3.43, "values_are": "means over the cells", "cells_without_a_result": 0, "barrier_standard_error_eV": 0.28, "barrier_standard_error_is": "from the difference between a cell's two interfaces", "chemical_potentials_against_the_elements_eV": {"B": -1.32, "N": -1.32, "Co": 0.03, "Sn": 0.03}, "cells": [{"contact_face": "(101)", "contact_strains_percent": [6.3, -0.8], "area_angstrom2": 55.4, "formula": "B84Co14N84Sn31", "electron_barrier_eV": 2.22, "hole_barrier_eV": 3.57, "interface_energy_J_per_m2": 3.43, "rough_electron_barriers_at_the_semiconductors_upper_and_lower_faces_from_the_field_in_its_middle_eV": [1.93, 2.5], "k_mesh": [4, 4, 1], "largest_force_eV_per_angstrom": 0.124, "relaxation_settled": true, "thickest_mixed_layer_angstrom": 0.0, "contact_atoms": 45, "contact_atoms_over_3.6_angstrom_from_the_semiconductors": 40, "structure_from_the_learned_potential": {"lattice_angstrom": [[5.11, 3.613, 0.0], [-5.11, 7.227, 0.0], [2.377, -2.365, 36.062]], "species": ["Sn", "Sn", "Co", "Co", "Sn", "Sn", "Sn", "Sn", "Co", "Sn", "Sn", "N", "N", "N", "N", "N", "N", "B", "B", "B", "B", "B", "B", "B", "B", "N", "N", "N", "N", "B", "B", "N", "N", "B", "B", "N", "B", "N", "N", "N", "N", "N", "B", "B", "B", "B", "B", "B", "B", "N", "N", "N", "N", "B", "N", "B", "N", "B", "B", "N", "N", "N", "N", "N", "N", "B", "B", "B", "B", "B", "B", "N", "N", "N", "N", "N", "N", "B", "B", "B", "B", "B", "B", "N", "N", "N", "N", "N", "N", "B", "B", "B", "B", "B", "B", "N", "N", "N", "N", "N", "N", "B", "B", "B", "B", "B", "B", "N", "N", "N", "N", "N", "N", "B", "B", "B", "B", "B", "B", "N", "N", "N", "N", "N", "N", "B", "B", "B", "B", "B", "B", "B", "B", "B", "B", "N", "N", "B", "N", "N", "B", "N", "N", "B", "B", "B", "B", "N", "N", "N", "N", "N", "B", "B", "N", "B", "N", "B", "B", "B", "B", "N", "B", "N", "N", "N", "N", "B", "B", "B", "B", "B", "B", "N", "N", "N", "N", "N", "N", "Sn", "Co", "Sn", "Sn", "Sn", "Sn", "Co", "Co", "Sn", "Sn", "Sn", "Sn", "Co", "Co", "Sn", "Sn", "Sn", "Sn", "Co", "Co", "Sn", "Sn", "Sn", "Sn", "Co", "Co", "Sn", "Sn", "Sn", "Sn", "Co", "Co", "Sn", "Sn"], "cartesian_positions_angstrom": [[0.474, 4.182, -14.153], [0.379, 9.971, -13.918], [1.062, 1.649, -14.033], [1.219, 6.621, -13.932], [-1.761, 7.138, -13.57], [3.52, 5.336, -13.402], [2.716, 2.547, -12.216], [-2.662, 4.467, -12.14], [-0.033, 8.227, -12.138], [0.028, 5.748, -11.478], [-0.041, 9.322, -10.001], [-1.245, 8.044, -8.325], [1.254, 8.036, -8.319], [-1.283, 4.443, -8.312], [-3.823, 8.067, -8.294], [1.269, 4.447, -8.299], [3.827, 4.46, -8.292], [-0.004, 0.062, -8.274], [-2.567, 7.418, -8.082], [2.558, 3.802, -8.073], [-2.545, 3.779, -8.077], [-0.001, 3.784, -8.068], [0.003, 7.348, -8.029], [1.277, 1.785, -7.073], [-1.27, 1.78, -7.076], [-2.556, 6.29, -7.072], [0.002, 2.671, -7.064], [2.554, 2.674, -7.06], [2.55, 6.291, -7.063], [-1.286, 5.396, -7.047], [1.28, 5.395, -7.045], [-0.004, 6.273, -7.042], [-0.002, 9.9, -7.035], [-3.846, 5.422, -7.021], [-1.273, 9.042, -7.013], [1.276, 0.898, -5.754], [0.0, -0.002, -5.737], [-1.28, 4.505, -5.749], [3.834, 4.51, -5.752], [-1.285, 8.124, -5.745], [1.28, 4.51, -5.741], [1.274, 8.122, -5.746], [2.56, 3.612, -5.722], [0.005, 3.601, -5.721], [-2.554, 3.603, -5.72], [-2.565, 7.23, -5.715], [-0.008, 7.223, -5.707], [1.28, 1.801, -4.47], [-1.276, 1.796, -4.47], [2.557, 2.704, -4.474], [-2.559, 6.315, -4.473], [-0.002, 2.698, -4.473], [2.555, 6.315, -4.472], [1.279, 5.416, -4.458], [-0.003, 6.317, -4.469], [-1.28, 5.414, -4.464], [-0.001, 9.935, -4.472], [-1.276, 9.038, -4.456], [-3.839, 5.422, -4.457], [1.278, 8.13, -3.194], [1.278, 0.903, -3.194], [3.832, 4.517, -3.194], [-1.278, 4.517, -3.194], [-1.278, 8.13, -3.194], [1.278, 4.517, -3.194], [-2.555, 7.227, -3.194], [2.555, 3.613, -3.194], [0.0, 3.613, -3.194], [0.0, 7.227, -3.194], [-5.11, 7.227, -3.194], [-2.555, 3.613, -3.194], [-2.555, 6.323, -1.916], [2.555, 2.71, -1.916], [0.0, 2.71, -1.916], [0.0, 6.323, -1.916], [0.0, 9.936, -1.916], [2.555, 6.323, -1.916], [-1.278, 9.033, -1.916], [-1.278, 1.807, -1.916], [1.278, 5.42, -1.916], [-3.832, 5.42, -1.916], [1.278, 1.807, -1.916], [-1.278, 5.42, -1.916], [-1.278, 8.13, -0.639], [3.832, 4.517, -0.639], [1.278, 4.517, -0.639], [1.278, 8.13, -0.639], [1.278, 0.903, -0.639], [-1.278, 4.517, -0.639], [-5.11, 7.227, -0.639], [0.0, 3.613, -0.639], [-2.555, 3.613, -0.639], [-2.555, 7.227, -0.639], [2.555, 3.613, -0.639], [0.0, 7.227, -0.639], [0.0, 9.936, 0.639], [0.0, 2.71, 0.639], [2.555, 6.323, 0.639], [-2.555, 6.323, 0.639], [2.555, 2.71, 0.639], [0.0, 6.323, 0.639], [1.278, 1.807, 0.639], [1.278, 5.42, 0.639], [-1.278, 5.42, 0.639], [-1.278, 9.033, 0.639], [-1.278, 1.807, 0.639], [-3.832, 5.42, 0.639], [1.278, 0.903, 1.916], [1.278, 4.517, 1.916], [-1.278, 4.517, 1.916], [-1.278, 8.13, 1.916], [3.832, 4.517, 1.916], [1.278, 8.13, 1.916], [2.555, 3.613, 1.916], [-2.555, 3.613, 1.916], [0.0, 7.227, 1.916], [-5.11, 7.227, 1.916], [0.0, 3.613, 1.916], [-2.555, 7.227, 1.916], [2.555, 2.71, 3.194], [2.555, 6.323, 3.194], [0.0, 6.323, 3.194], [0.0, 9.936, 3.194], [0.0, 2.71, 3.194], [-2.555, 6.323, 3.194], [-1.278, 1.807, 3.194], [-1.278, 5.42, 3.194], [-3.832, 5.42, 3.194], [1.278, 1.807, 3.194], [1.278, 5.42, 3.194], [-1.278, 9.033, 3.194], [-0.001, 3.609, 4.454], [-2.554, 7.221, 4.458], [0.0, 7.231, 4.457], [-2.563, 3.612, 4.458], [-1.282, 4.508, 4.469], [1.277, 0.891, 4.474], [2.554, 3.606, 4.458], [1.275, 4.507, 4.47], [3.826, 4.509, 4.475], [-0.004, -0.009, 4.471], [-1.279, 8.124, 4.475], [1.275, 8.13, 4.483], [-1.28, 5.421, 5.693], [1.282, 1.805, 5.705], [1.277, 5.419, 5.703], [-1.28, 1.802, 5.713], [-0.0, 2.695, 5.737], [2.551, 6.31, 5.741], [-0.001, 6.315, 5.746], [-2.553, 6.313, 5.751], [2.555, 2.699, 5.748], [-3.836, 5.42, 5.745], [-1.272, 9.028, 5.738], [-0.0, 9.926, 5.765], [0.002, 7.224, 7.024], [-1.284, 4.455, 7.024], [-0.003, 3.591, 7.018], [-2.538, 7.216, 7.033], [2.558, 3.604, 7.021], [2.539, 7.204, 7.028], [-3.824, 8.094, 7.047], [0.003, -0.001, 7.048], [1.276, 4.475, 7.046], [3.827, 4.479, 7.054], [-1.267, 8.095, 7.061], [1.277, 8.094, 7.082], [-1.274, 5.526, 8.004], [1.25, 1.96, 8.041], [1.291, 5.56, 8.069], [-1.282, 1.96, 8.07], [-3.837, 5.531, 8.24], [-1.251, 9.128, 8.221], [0.012, 9.915, 8.268], [-2.505, 6.254, 8.286], [2.523, 2.652, 8.278], [-0.012, 2.625, 8.284], [-0.011, 6.191, 8.312], [2.553, 6.235, 8.308], [-1.092, 7.035, 10.205], [-0.154, 9.314, 10.164], [2.484, 2.9, 10.562], [-3.055, 4.491, 10.729], [-3.996, 7.628, 11.537], [1.463, 5.475, 11.852], [-1.173, 5.486, 12.183], [3.769, 4.092, 12.396], [-0.67, 2.97, 12.552], [-0.614, 8.659, 12.69], [-3.023, 4.712, 13.88], [2.006, 2.886, 13.927], [-2.345, 7.371, 14.102], [2.684, 5.579, 14.297], [0.004, 5.804, 14.54], [0.056, 0.372, 14.566], [-0.752, 8.622, 15.887], [-0.757, 3.218, 15.887], [1.654, 1.62, 16.226], [1.593, 7.131, 16.216], [-2.797, 6.157, 16.539], [2.288, 4.347, 16.582], [-0.124, 5.974, 17.874], [-0.119, 0.59, 17.87], [0.584, 8.62, 18.185], [0.539, 3.265, 18.208], [-2.216, 3.496, 18.615], [-2.21, 8.937, 18.557], [-2.976, 6.361, 19.824], [2.186, 4.5, 19.906], [-0.546, 10.164, 20.114], [-0.583, 4.77, 20.197], [0.144, 7.51, 20.539], [0.065, 2.042, 20.619]]}, "structure_relaxed_in_r2scan": {"lattice_angstrom": [[5.11, 3.613, 0.0], [-5.11, 7.227, 0.0], [2.294, -2.319, 36.091]], "species": ["Sn", "Sn", "Co", "Co", "Sn", "Sn", "Sn", "Sn", "Co", "Sn", "Sn", "N", "N", "N", "N", "N", "N", "B", "B", "B", "B", "B", "B", "B", "B", "N", "N", "N", "N", "B", "B", "N", "N", "B", "B", "N", "B", "N", "N", "N", "N", "N", "B", "B", "B", "B", "B", "B", "B", "N", "N", "N", "N", "B", "N", "B", "N", "B", "B", "N", "N", "N", "N", "N", "N", "B", "B", "B", "B", "B", "B", "N", "N", "N", "N", "N", "N", "B", "B", "B", "B", "B", "B", "N", "N", "N", "N", "N", "N", "B", "B", "B", "B", "B", "B", "N", "N", "N", "N", "N", "N", "B", "B", "B", "B", "B", "B", "N", "N", "N", "N", "N", "N", "B", "B", "B", "B", "B", "B", "N", "N", "N", "N", "N", "N", "B", "B", "B", "B", "B", "B", "B", "B", "B", "B", "N", "N", "B", "N", "N", "B", "N", "N", "B", "B", "B", "B", "N", "N", "N", "N", "N", "B", "B", "N", "B", "N", "B", "B", "B", "B", "N", "B", "N", "N", "N", "N", "B", "B", "B", "B", "B", "B", "N", "N", "N", "N", "N", "N", "Sn", "Co", "Sn", "Sn", "Sn", "Sn", "Co", "Co", "Sn", "Sn", "Sn", "Sn", "Co", "Co", "Sn", "Sn", "Sn", "Sn", "Co", "Co", "Sn", "Sn", "Sn", "Sn", "Co", "Co", "Sn", "Sn", "Sn", "Sn", "Co", "Co", "Sn", "Sn"], "cartesian_positions_angstrom": [[0.548, 4.126, -14.157], [0.366, 9.925, -13.908], [1.108, 1.6, -13.97], [1.388, 6.53, -13.876], [-1.872, 7.312, -13.435], [3.588, 5.254, -13.413], [2.496, 2.595, -11.955], [-2.614, 4.526, -12.16], [0.067, 8.18, -12.162], [0.043, 5.747, -11.598], [-0.143, 9.419, -10.149], [-1.246, 8.069, -8.313], [1.268, 8.06, -8.291], [-1.285, 4.461, -8.289], [-3.81, 8.095, -8.315], [1.26, 4.473, -8.287], [3.808, 4.498, -8.298], [-0.01, 0.085, -8.328], [-2.567, 7.431, -8.101], [2.556, 3.823, -8.098], [-2.549, 3.789, -8.072], [-0.003, 3.794, -8.074], [0.009, 7.373, -8.05], [1.283, 1.804, -7.1], [-1.275, 1.802, -7.091], [-2.556, 6.318, -7.06], [0.003, 2.688, -7.056], [2.561, 2.699, -7.06], [2.548, 6.312, -7.042], [-1.288, 5.429, -7.07], [1.276, 5.424, -7.067], [-0.005, 6.302, -7.031], [0.003, 9.928, -7.039], [-3.845, 5.445, -7.052], [-1.262, 9.064, -7.048], [1.278, 0.906, -5.749], [-0.001, 0.005, -5.762], [-1.277, 4.523, -5.741], [3.833, 4.521, -5.745], [-1.28, 8.136, -5.744], [1.279, 4.52, -5.742], [1.277, 8.135, -5.739], [2.561, 3.622, -5.74], [0.003, 3.614, -5.737], [-2.553, 3.622, -5.729], [-2.561, 7.24, -5.734], [-0.003, 7.239, -5.719], [1.277, 1.804, -4.48], [-1.276, 1.802, -4.478], [2.555, 2.71, -4.473], [-2.556, 6.324, -4.472], [0.0, 2.708, -4.472], [2.555, 6.323, -4.471], [1.281, 5.417, -4.472], [0.001, 6.323, -4.469], [-1.279, 5.421, -4.471], [-0.0, 9.938, -4.47], [-1.277, 9.039, -4.47], [-3.837, 5.424, -4.47], [1.278, 8.13, -3.194], [1.278, 0.903, -3.194], [3.832, 4.517, -3.194], [-1.278, 4.517, -3.194], [-1.278, 8.13, -3.194], [1.278, 4.517, -3.194], [-2.555, 7.227, -3.194], [2.555, 3.613, -3.194], [0.0, 3.613, -3.194], [0.0, 7.227, -3.194], [-5.11, 7.227, -3.194], [-2.555, 3.613, -3.194], [-2.555, 6.323, -1.916], [2.555, 2.71, -1.916], [0.0, 2.71, -1.916], [0.0, 6.323, -1.916], [0.0, 9.936, -1.916], [2.555, 6.323, -1.916], [-1.278, 9.033, -1.916], [-1.278, 1.807, -1.916], [1.278, 5.42, -1.916], [-3.832, 5.42, -1.916], [1.278, 1.807, -1.916], [-1.278, 5.42, -1.916], [-1.278, 8.13, -0.639], [3.832, 4.517, -0.639], [1.278, 4.517, -0.639], [1.278, 8.13, -0.639], [1.278, 0.903, -0.639], [-1.278, 4.517, -0.639], [-5.11, 7.227, -0.639], [0.0, 3.613, -0.639], [-2.555, 3.613, -0.639], [-2.555, 7.227, -0.639], [2.555, 3.613, -0.639], [0.0, 7.227, -0.639], [0.0, 9.936, 0.639], [0.0, 2.71, 0.639], [2.555, 6.323, 0.639], [-2.555, 6.323, 0.639], [2.555, 2.71, 0.639], [0.0, 6.323, 0.639], [1.278, 1.807, 0.639], [1.278, 5.42, 0.639], [-1.278, 5.42, 0.639], [-1.278, 9.033, 0.639], [-1.278, 1.807, 0.639], [-3.832, 5.42, 0.639], [1.278, 0.903, 1.916], [1.278, 4.517, 1.916], [-1.278, 4.517, 1.916], [-1.278, 8.13, 1.916], [3.832, 4.517, 1.916], [1.278, 8.13, 1.916], [2.555, 3.613, 1.916], [-2.555, 3.613, 1.916], [0.0, 7.227, 1.916], [-5.11, 7.227, 1.916], [0.0, 3.613, 1.916], [-2.555, 7.227, 1.916], [2.555, 2.71, 3.194], [2.555, 6.323, 3.194], [0.0, 6.323, 3.194], [0.0, 9.936, 3.194], [0.0, 2.71, 3.194], [-2.555, 6.323, 3.194], [-1.278, 1.807, 3.194], [-1.278, 5.42, 3.194], [-3.832, 5.42, 3.194], [1.278, 1.807, 3.194], [1.278, 5.42, 3.194], [-1.278, 9.033, 3.194], [0.0, 3.607, 4.467], [-2.551, 7.224, 4.473], [0.001, 7.231, 4.47], [-2.561, 3.613, 4.469], [-1.277, 4.513, 4.466], [1.282, 0.9, 4.47], [2.558, 3.609, 4.47], [1.276, 4.512, 4.471], [3.832, 4.513, 4.472], [0.003, -0.006, 4.476], [-1.275, 8.13, 4.478], [1.278, 8.131, 4.48], [-1.283, 5.424, 5.714], [1.284, 1.809, 5.725], [1.274, 5.425, 5.723], [-1.282, 1.813, 5.725], [0.002, 2.707, 5.737], [2.546, 6.322, 5.737], [-0.002, 6.324, 5.744], [-2.552, 6.323, 5.748], [2.558, 2.71, 5.746], [-3.836, 5.424, 5.769], [-1.269, 9.035, 5.762], [0.002, 9.939, 5.754], [0.004, 7.244, 7.054], [-1.288, 4.473, 7.02], [-0.004, 3.606, 7.053], [-2.537, 7.234, 7.062], [2.558, 3.61, 7.054], [2.531, 7.226, 7.061], [-3.826, 8.118, 7.037], [0.003, 0.018, 7.068], [1.275, 4.49, 7.037], [3.826, 4.502, 7.04], [-1.263, 8.117, 7.059], [1.274, 8.115, 7.08], [-1.286, 5.543, 8.026], [1.253, 1.972, 8.068], [1.289, 5.564, 8.081], [-1.283, 1.98, 8.073], [-3.846, 5.547, 8.308], [-1.238, 9.129, 8.276], [0.006, 9.954, 8.257], [-2.507, 6.279, 8.278], [2.527, 2.657, 8.283], [-0.014, 2.65, 8.28], [-0.01, 6.207, 8.289], [2.548, 6.253, 8.288], [-1.03, 7.07, 10.267], [-0.113, 9.34, 10.117], [2.494, 2.887, 10.619], [-3.06, 4.52, 10.757], [-3.945, 7.615, 11.63], [1.47, 5.46, 11.846], [-1.151, 5.478, 12.184], [3.801, 4.07, 12.407], [-0.646, 2.958, 12.533], [-0.605, 8.704, 12.732], [-2.982, 4.707, 13.877], [1.99, 2.907, 13.94], [-2.41, 7.425, 14.07], [2.683, 5.561, 14.285], [0.01, 5.826, 14.53], [0.033, 0.392, 14.625], [-0.747, 8.613, 15.914], [-0.78, 3.248, 15.896], [1.689, 1.62, 16.262], [1.585, 7.168, 16.2], [-2.815, 6.172, 16.575], [2.297, 4.354, 16.597], [-0.106, 5.956, 17.92], [-0.116, 0.616, 17.913], [0.586, 8.589, 18.24], [0.517, 3.28, 18.208], [-2.223, 3.493, 18.645], [-2.206, 8.955, 18.591], [-2.97, 6.364, 19.874], [2.158, 4.483, 20.042], [-0.529, 10.187, 20.132], [-0.543, 4.714, 20.267], [0.108, 7.508, 20.581], [0.036, 2.06, 20.662]]}}], "run_times": ["structure search with the learned potential PET-MAD (213 atoms): 729 s on 16 vCPUs (AMD EPYC).", "r²SCAN relaxation in our DFT code (213 atoms): 910 s on 16 vCPUs (Intel Xeon).", "r²SCAN single point in our DFT code (213 atoms): 1,962 s on 16 vCPUs (Intel Xeon)."]}